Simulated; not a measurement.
{"formula": "LiTlNiF6", "space_group": "P4_2nm", "property": "a calculation that gave no result", "of": {"calculation": "magnetocrystalline anisotropy", "settings": {"functional": "r2SCAN", "self-consistent": false}}, "method": {"name": "magnetocrystalline anisotropy, for the crystal as relaxed in r²SCAN+U (U = 2.4 eV on Ni)", "program": "dft"}, "notes": ["The remaining notes are on the crystal's structure and ground state.", "In our tests on five chlorides and bromides, the gap in r²SCAN with a U was up to 1.5 eV too narrow. We have tested no fluoride, whose gap may be several eV too narrow.", "r²SCAN+U can choose the wrong magnetic order, or give one to a crystal that really has none."], "structure": {"cell": {"a": 4.814, "c": 9.574}, "sites": [["Li", "2a", 0, 0, 0], ["Tl", "2a", 0, 0, 0.3331], ["Ni", "2a", 0, 0, 0.6673], ["F", "4c", 0.1826, 0.1826, 0.8319], ["F", "4c", 0.1991, 0.1991, 0.5119], ["F", "4c", 0.2053, 0.2053, 0.1594]], "relaxed_in": "r²SCAN+U (U = 2.4 eV on Ni)", "starting_structure": "a calculated one from the Alexandria database"}, "ground_state": {"method": "r²SCAN+U", "program": "dft", "energy_above_hull_meV_per_atom": 27, "magnetic_order": "antiferromagnetic"}, "notes_on_the_results": {"notes": ["The anisotropy is not settled, since the spins' response to spin–orbit coupling comes out unstable. An unstable response may be the method's fault, or the calculated collinear order may be no minimum."]}, "run_times": {"this_calculation": ["r²SCAN single point with force-theorem magnetic anisotropy, stopped by an error, 3 runs (36 atoms, 45 k-points, spin-polarised): 2.1 to 3.8 min each on 16 vCPUs, summing to 8.2 min."]}}